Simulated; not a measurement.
{"formula": "Ba4SiBr4", "space_group": "C2/m", "property": "refractive index and optical absorption", "method": {"name": "r²SCAN+rVV10 by independent particles, moved to HSE06's gap, without excitons, local fields, phonons or spin–orbit coupling", "program": "dft", "known_error": "In our tests on 54 crystals with direct gaps over 1.2 eV, it missed the refractive index measured below the gap by 3% on average, while Abbe numbers were about a quarter too high, and absorption near the edge was often only half the measured."}, "notes": ["The onsets share the error of HSE06's gap. In our tests on 150 semiconductors to which it gave 1 to 4 eV, HSE06 missed the measured gap by 0.3 eV on average, and was up to about 1 eV too narrow in ionic ones.", "Coordinates of k are in the reciprocal axes of the conventional cell."], "caution": "The crystal's structure or ground state is in some doubt; see the notes after the results.", "structure": {"cell": {"a": 16.395, "b": 4.943, "c": 8.914, "beta": 108.83}, "sites": [["Ba", "4i", 0.1664, 0, 0.296], ["Ba", "4i", 0.4172, 0, 0.1543], ["Si", "2a", 0, 0, 0], ["Br", "4i", 0.2362, 0, 0.8222], ["Br", "4i", 0.3891, 0, 0.5213]], "relaxed_in": "r²SCAN+rVV10", "starting_structure": "a calculated one from the Alexandria database"}, "values": {"refractive_index_at_long_wavelengths": 2.48, "electronic_permittivity": 6.13, "refractive_index_at_589_nm": 2.28, "refractive_index_at_589_nm_by_polarisation": {"at 31° from c": 2.43, "along b": 2.11, "at 12° from a": 2.38}, "birefringence_at_long_wavelengths": 0.298, "birefringence_at_589_nm": 0.321, "abbe_number": null, "onset_of_direct_absorption_at_1_per_μm_eV": 1.11, "onset_above_band_gap_eV": 0.1, "onset_of_direct_absorption_at_10_per_μm_eV": 1.72, "direct_absorption_at_589_nm_per_μm": 27, "efficiency_of_an_ideal_solar_cell_0.5_μm_thick_by_direct_absorption_percent": 28.1}, "ground_state": {"method": "r²SCAN+rVV10", "program": "dft", "energy_above_hull_meV_per_atom": 11, "magnetic_order": "none"}, "notes_on_the_results": {"notes": ["Every transition is moved up by 0.33 eV, which makes the least direct gap 1.08 eV, as in HSE06. The band gap in HSE06 is 1.01 eV, and without phonons nothing is absorbed between the two.", "The transition across r²SCAN+rVV10's least direct gap, at the zone-boundary point k = (1, 0, 0), is weak: its Kane energy 2|p|²/m is 0.34 eV, as a mean over polarisations. The first transition at that point whose mean Kane energy is 1 eV or more lies 2.92 eV higher.", "Some polarisation reaches 1 per μm at 1.08 eV, and at 1.49 eV all of them do, a spread of 0.41 eV. The first polarisation lies along b and the last at 27° from a, 90° apart.", "Up to 8 eV, the mean ε₂, smoothed by 0.1 eV, has peaks of 5.9 at 2.0 eV and 4.1 at 3.3 eV.", "Light of 589 nm lies above the direct gap, so the index there is the real part of a complex one, which we haven't tested and which can change fast with the wavelength. The mean index doesn't rise from 656 nm to 486, where it is 2.91 and 2.19, so it has no Abbe number.", "Sunlight (AM1.5G) offers 47.8 mA/cm² above the band gap of 1.01 eV, of which a film 500 nm thick on a mirror, with no reflection at its front, absorbs 42.7 by direct transitions. With only the radiative loss of a perfect absorber with that gap, a film's efficiency would be 28.1%.", "The remaining notes are on the crystal's structure and ground state.", "The crystal's relaxation moved far from the starting structure.", "At its size, the gap in r²SCAN+rVV10 is typically 20 to 40% too narrow, by our tests, and can be under half the real one."]}, "run_times": {"this_property": ["HSE06 single point with band energies (9 atoms, 60 k-points, bands at 5 k-points): 26 s on 16 vCPUs (Intel Xeon).", "r²SCAN+rVV10 single point with independent-particle optics (9 atoms, 108 k-points, 114 bands, k·p interpolation between the k-points): 87 s on 4 vCPUs (Intel Xeon).", "r²SCAN+rVV10 single point with independent-particle optics (9 atoms, 108 k-points, 1 k-point for the optics, 37 empty bands): 50 s on 4 vCPUs (Intel Xeon).", "Together these used 16 vCPU-minutes."]}}